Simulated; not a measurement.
{"title": "The residual resistivity of Cu (fcc) with P on sites of Cu, 12.0 for each 100 of all its sites", "composition, at.%": {"Cu": 88.0, "P": 12.0}, "the perfect crystal": "Cu (fcc), Fm-3m (225)", "series": ["The residual resistivity of Cu (fcc) with P on sites of Cu", "The residual resistivity of Cu (fcc) with defects, about 12 for each 100 of all the crystal's sites", "The residual resistivity of metals with P on sites of the host, about 12 for each 100 of all the crystal's sites"], "method": "The Kubo–Greenwood formula, summed by our own script on the levels and velocities of plane-wave PAW DFT in VASP 6.6.1, in r²SCAN, PBEsol and LDA, all on structures that PBEsol relaxed at 400 eV on 2×2×2 k-points. Each method has one self-consistent run on each cell, on 8 other inequivalent k-points, at 400 eV, with a Gaussian smearing of 0.1 eV and the PBE PAW datasets P and Cu. The runs have no spin, and no moments were tried. A periodic cell conducts perfectly by itself, so each one's conductivity, as a mean over directions, was summed with an added scattering rate η of 0.1 to 0.5 eV (a Lorentzian's half width), and fitted to 1/(ρ + aη) + cη. The result is the cells' mean ρ, and the extrapolation is our own. The atoms are at rest, so it leaves out phonons, as well as grain boundaries, surfaces, spin–orbit coupling and localisation beyond the cell.", "structures found by": "Three supercells of different shapes each had 208 Cu sites. In each, 25 random Cu atoms were replaced by P. Each cell was shaken and relaxed on the learned potential PET-MAD, and PBEsol then relaxed its atoms and its cell. The disorder is frozen in, and wasn't annealed. We didn't calculate whether the crystal would hold so much, or would hold it in this form, so a real film may instead have other defects, clusters or a second phase.", "our tests": "We compared about 680 of our results with about 3 defects for each 100 sites, in PBEsol, with the dilute limit by another method and program, which they needn't match exactly. In hosts with ample carriers, about 530 defects with no spin gave a median of 0.99 times that limit, with four fifths between 0.78 and 1.22 times, and all between 0.3 and 2.5. Another 70 weak scatterers, whose limit is under 5 µΩ·cm, gave 0.8 to 2.3 times, and 34 that were run with spin 0.2 to 1.9. In semimetals and other hosts with few carriers, 46 gave 0.1 to 3.3 times. That leaves out the cases that we call unresolved and ten whose guests lay in another place, and no larger amount was compared. The functionals share these errors, so their spread is no bound on them.", "lab check": "This method narrowly passed its lab check on crystals. r²SCAN (or PBEsol, for three with moments) was off by a factor of 1.32 on average, where our limit for passing is 1.35, against the measured residual resistivities of 21 crystals with 2 to 26% of vacancies or solutes. It gave 0.6 to 1.3 times the measured value, but 3.5 times for one nitride whose perfect crystal is unstable. It put in the right order all ten pairs that differ only in amount, and whose measured values differ by over 20%. None had interstitials or exchanged atoms, and none was of NiAl, TiN, Ru, Mo, Rh or Ir.", "results": {"r²SCAN": {"the residual resistivity, in µΩ·cm": 67.2, "the same from each cell alone, µΩ·cm": [70.3, 69.7, 61.6], "the same from η of 0.2 to 0.6 eV, µΩ·cm": 67.9, "the same for the perfect crystal, which should give zero, µΩ·cm": 0.0, "states at the Fermi level, per eV and atom": 0.28, "the perfect crystal's states there": 0.29}, "PBEsol": {"the residual resistivity, in µΩ·cm": 63.3, "the same from each cell alone, µΩ·cm": [66.9, 64.5, 58.6], "the same from η of 0.2 to 0.6 eV, µΩ·cm": 63.8, "the same for the perfect crystal, which should give zero, µΩ·cm": 0.0, "states at the Fermi level, per eV and atom": 0.3, "the perfect crystal's states there": 0.31}, "LDA": {"the residual resistivity, in µΩ·cm": 63.3, "the same from each cell alone, µΩ·cm": [66.9, 64.3, 58.7], "the same from η of 0.2 to 0.6 eV, µΩ·cm": 63.6, "the same for the perfect crystal, which should give zero, µΩ·cm": 0.0, "states at the Fermi level, per eV and atom": 0.3, "the perfect crystal's states there": 0.31}}, "the methods' range, as % of their mean": 6, "the resistivity over the number of defects for each 100 of all the sites, µΩ·cm": {"r²SCAN": 5.6, "PBEsol": 5.3, "LDA": 5.3}, "each element's rough share of the states at the Fermi level within the atoms' spheres, in r²SCAN, %": {"Cu": 89, "P": 11}, "the relaxed cells, in PBEsol": {"density, g/cm³": 8.62, "the perfect crystal's density, g/cm³": 9.37, "swelling over the perfect crystal with as many sites, % by volume (unsure by 0.5 points or more)": 2.0, "the largest principal strain of any cell against the perfect crystal, at equal volumes, % (unsure by up to 2 points)": 0.7, "rms move of the atoms from their sites, Å": 0.11, "shortest and typical distance from an atom of the first element to the nearest of the second, Å": {"P–P": [2.42, 3.01], "P–Cu": [2.26, 2.37], "Cu–Cu": [2.43, 2.49]}}, "the first cell": {"vectors, Å": [[3.576, -8.994, 8.963], [3.528, -7.21, -10.751], [12.453, 5.407, 0.036]], "atoms, Å": [["P", 14.18, -12.79, -1.85], ["P", 17.82, -8.92, -1.74], ["P", 14.23, -10.41, 0.04], ["P", 7.26, -5.6, -8.97], ["P", 5.33, -9.05, -7.53], ["P", 10.6, -3.75, -6.94], ["P", 5.32, -10.93, -5.19], ["P", 14.23, -5.39, -1.77], ["P", 8.76, -12.42, -0.01], ["P", 5.33, -7.21, -5.36], ["P", 7.07, -8.97, -1.77], ["P", 12.41, -8.97, 3.55], ["P", 5.29, -5.51, -3.65], ["P", 8.93, -3.85, -1.88], ["P", 16.12, -3.62, 5.46], ["P", 17.75, -7.21, 3.62], ["P", 5.27, -3.55, -1.64], ["P", 6.89, -1.6, -1.91], ["P", 9.0, 0.21, -1.81], ["P", 3.54, -7.2, -0.02], ["P", 9.07, -1.84, 0.46], ["P", 8.7, -7.28, 5.26], ["P", 10.67, -5.46, 5.36], ["P", 12.56, -3.45, 5.45], ["P", 10.73, 3.64, 0.04], ["Cu", 15.95, -3.6, -8.97], ["Cu", 16.04, -5.36, -7.14], ["Cu", 16.04, -7.15, -5.31], ["Cu", 14.24, -10.81, -3.6], ["Cu", 16.03, -9.0, -3.49], ["Cu", 17.79, -7.2, -3.47], ["Cu", 15.88, -10.87, -1.67], ["Cu", 10.71, -5.51, -8.95], ["Cu", 12.25, -3.58, -8.81], ["Cu", 14.16, -1.86, -8.89], ["Cu", 8.91, -9.04, -7.13], ["Cu", 10.68, -7.26, -7.11], ["Cu", 12.42, -5.41, -7.11], ["Cu", 14.19, -3.58, -7.09], ["Cu", 8.9, -10.8, -5.35], ["Cu", 10.68, -9.04, -5.33], ["Cu", 12.46, -7.21, -5.33], ["Cu", 14.21, -5.36, -5.36], ["Cu", 16.06, -3.6, -5.37], ["Cu", 8.89, -12.6, -3.57], ["Cu", 10.69, -10.84, -3.52], ["Cu", 12.47, -9.02, -3.57], ["Cu", 14.23, -7.17, -3.56], ["Cu", 15.98, -5.35, -3.53], ["Cu", 8.93, -14.39, -1.73], ["Cu", 10.67, -12.64, -1.69], ["Cu", 12.5, -10.86, -1.75], ["Cu", 14.2, -8.97, -1.8], ["Cu", 15.97, -7.14, -1.77], ["Cu", 16.08, -8.95, 0.0], ["Cu", 17.75, -7.15, 0.01], ["Cu", 5.35, -7.21, -9.01], ["Cu", 9.05, -3.63, -8.93], ["Cu", 7.06, -7.28, -7.17], ["Cu", 8.87, -5.48, -7.17], ["Cu", 12.34, -1.77, -7.12], ["Cu", 14.2, -0.02, -7.09], ["Cu", 7.05, -9.05, -5.4], ["Cu", 8.88, -7.26, -5.35], ["Cu", 10.65, -5.45, -5.32], ["Cu", 12.37, -3.57, -5.32], ["Cu", 14.17, -1.82, -5.36], ["Cu", 7.13, -10.79, -3.54], ["Cu", 8.9, -9.03, -3.57], ["Cu", 10.68, -7.23, -3.56], ["Cu", 12.44, -5.38, -3.57], ["Cu", 14.19, -3.57, -3.58], ["Cu", 7.14, -12.61, -1.76], ["Cu", 8.9, -10.78, -1.78], ["Cu", 10.71, -9.01, -1.79], ["Cu", 12.46, -7.17, -1.79], ["Cu", 15.94, -3.57, -1.77], ["Cu", 7.05, -14.42, 0.01], ["Cu", 10.67, -10.79, 0.0], ["Cu", 12.42, -8.94, -0.01], ["Cu", 14.24, -7.17, 0.04], ["Cu", 15.98, -5.39, 0.03], ["Cu", 12.5, -10.83, 1.73], ["Cu", 14.2, -8.93, 1.86], ["Cu", 16.01, -7.19, 1.85], ["Cu", 3.58, -7.22, -7.18], ["Cu", 5.33, -5.36, -7.28], ["Cu", 7.11, -3.64, -7.29], ["Cu", 7.07, -5.46, -5.41], ["Cu", 8.81, -3.66, -5.38], ["Cu", 10.53, -1.79, -5.29], ["Cu", 12.4, -0.02, -5.32], ["Cu", 5.32, -9.01, -3.57], ["Cu", 7.11, -7.24, -3.57], ["Cu", 8.87, -5.47, -3.59], ["Cu", 10.62, -3.59, -3.51], ["Cu", 12.39, -1.79, -3.53], ["Cu", 14.2, 0.02, -3.58], ["Cu", 5.34, -10.75, -1.77], ["Cu", 8.88, -7.25, -1.79], ["Cu", 10.67, -5.42, -1.77], ["Cu", 12.46, -3.57, -1.76], ["Cu", 14.21, -1.74, -1.79], ["Cu", 7.08, -10.75, 0.01], ["Cu", 8.9, -8.97, 0.02], ["Cu", 10.67, -7.19, 0.0], ["Cu", 12.47, -5.38, 0.01], ["Cu", 14.22, -3.56, 0.03], ["Cu", 7.08, -12.6, 1.78], ["Cu", 8.89, -10.79, 1.79], ["Cu", 10.68, -9.0, 1.79], ["Cu", 12.44, -7.15, 1.79], ["Cu", 14.24, -5.39, 1.86], ["Cu", 16.0, -3.57, 1.79], ["Cu", 14.19, -7.18, 3.63], ["Cu", 16.02, -5.39, 3.62], ["Cu", 3.56, -5.4, -5.42], ["Cu", 5.37, -3.6, -5.44], ["Cu", 7.14, -1.82, -5.43], ["Cu", 3.52, -7.21, -3.64], ["Cu", 7.01, -3.67, -3.59], ["Cu", 8.75, -1.89, -3.43], ["Cu", 10.6, -0.03, -3.55], ["Cu", 12.41, 1.78, -3.56], ["Cu", 5.3, -7.19, -1.79], ["Cu", 7.07, -5.37, -1.77], ["Cu", 10.54, -1.79, -1.7], ["Cu", 12.41, 0.0, -1.77], ["Cu", 5.31, -8.97, -0.01], ["Cu", 7.11, -7.2, 0.0], ["Cu", 8.89, -5.42, 0.01], ["Cu", 10.67, -3.6, 0.01], ["Cu", 12.43, -1.79, 0.02], ["Cu", 14.23, 0.0, 0.02], ["Cu", 5.3, -10.77, 1.78], ["Cu", 7.08, -8.98, 1.81], ["Cu", 8.9, -7.18, 1.77], ["Cu", 10.69, -5.39, 1.79], ["Cu", 12.47, -3.6, 1.8], ["Cu", 14.23, -1.77, 1.82], ["Cu", 7.09, -10.84, 3.57], ["Cu", 8.85, -9.0, 3.53], ["Cu", 10.69, -7.19, 3.57], ["Cu", 12.46, -5.35, 3.64], ["Cu", 14.27, -3.57, 3.59], ["Cu", 12.46, -7.14, 5.4], ["Cu", 14.28, -5.32, 5.38], ["Cu", 3.6, -3.63, -3.58], ["Cu", 5.32, -1.81, -3.66], ["Cu", 7.08, 0.03, -3.67], ["Cu", 3.55, -5.4, -1.81], ["Cu", 10.69, 1.87, -1.77], ["Cu", 12.46, 3.64, -1.75], ["Cu", 5.36, -5.37, 0.02], ["Cu", 7.25, -3.53, -0.01], ["Cu", 10.65, -0.01, 0.06], ["Cu", 12.43, 1.8, 0.03], ["Cu", 5.31, -7.17, 1.78], ["Cu", 7.12, -5.39, 1.79], ["Cu", 8.94, -3.65, 1.91], ["Cu", 10.77, -1.81, 1.95], ["Cu", 12.46, 0.02, 1.83], ["Cu", 5.29, -8.98, 3.58], ["Cu", 7.05, -7.18, 3.55], ["Cu", 8.91, -5.43, 3.62], ["Cu", 10.73, -3.62, 3.71], ["Cu", 12.52, -1.78, 3.65], ["Cu", 14.25, 0.01, 3.62], ["Cu", 5.35, -10.85, 5.38], ["Cu", 7.07, -9.03, 5.34], ["Cu", 14.29, -1.81, 5.44], ["Cu", 10.74, -7.22, 7.19], ["Cu", 12.49, -5.32, 7.16], ["Cu", 14.24, -3.58, 7.31], ["Cu", 1.73, -3.63, -1.78], ["Cu", 3.55, -1.81, -1.83], ["Cu", 5.3, 0.07, -1.86], ["Cu", 3.56, -3.59, -0.01], ["Cu", 5.38, -1.79, -0.02], ["Cu", 7.28, -0.11, -0.04], ["Cu", 8.96, 1.88, 0.06], ["Cu", 3.57, -5.38, 1.79], ["Cu", 5.38, -3.59, 1.81], ["Cu", 7.15, -1.83, 1.86], ["Cu", 8.96, 0.01, 1.91], ["Cu", 10.66, 1.84, 1.87], ["Cu", 3.55, -7.17, 3.59], ["Cu", 5.31, -5.37, 3.59], ["Cu", 7.14, -3.63, 3.62], ["Cu", 8.95, -1.82, 3.7], ["Cu", 10.74, 0.04, 3.67], ["Cu", 5.28, -7.18, 5.38], ["Cu", 7.1, -5.41, 5.38], ["Cu", 8.9, -3.62, 5.43], ["Cu", 10.74, -1.75, 5.44], ["Cu", 5.38, -8.99, 7.19], ["Cu", 7.11, -7.18, 7.16], ["Cu", 8.92, -5.44, 7.17], ["Cu", 1.81, -1.81, -0.04], ["Cu", 3.59, -0.01, -0.04], ["Cu", 5.37, 1.75, 0.02], ["Cu", 1.78, -3.63, 1.72], ["Cu", 3.63, -1.83, 1.75], ["Cu", 5.42, -0.07, 1.79], ["Cu", 3.53, -3.58, 3.58], ["Cu", 3.56, -5.35, 5.4], ["Cu", 3.59, -7.2, 7.2], ["Cu", 3.56, -7.18, -10.71]]}, "run_times": ["relaxations with the learned potential PET-MAD, and not DFT, 4 runs (208 atoms): 42 to 61 s each on 4 vCPUs (AMD EPYC).", "PBEsol relaxation, in VASP, 5 runs (208 atoms): 903 to 9,452 s each on 32 vCPUs (AMD EPYC, Intel Xeon).", "r²SCAN single point with optical matrix elements, in VASP, 6 runs (208 atoms): 2,275 to 6,851 s each on 32 vCPUs (AMD EPYC, Intel Xeon).", "PBEsol single point with optical matrix elements, in VASP, 6 runs (208 atoms): 2,152 to 4,332 s each on 32 vCPUs (AMD EPYC, Intel Xeon).", "LDA single point with optical matrix elements, in VASP, 6 runs (208 atoms): 2,284 to 6,486 s each on 32 vCPUs (AMD EPYC, Intel Xeon)."]}